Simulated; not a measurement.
{"formula": "Gd3CoNi", "space_group": "C2/m", "property": "orbital make-up of the electronic states", "method": {"name": "r²SCAN, with Löwdin's projections of the states", "program": "our DFT code", "known_error": "In our tests on 61 crystals, our DFT code and VASP agreed within 0.05 eV on a centre and 1 point on a share nine times in ten, but another choice of orbitals often changes a share by 10 to 60% of itself, and typically moves a centre by 0.1 eV, or by 0.3 for an early metal's d and 0.7 for a metal's p."}, "notes": ["Our DFT code projects the states on free atoms' orbitals, made orthogonal by Löwdin's method, and our own script averages over energy, so counts and shares are approximate.", "A shell's centre is the mean energy of the middle 80% of its filled states, over all its element's atoms, and its marks are the means around their 10% and 90% points. Its count includes its share of the bonds, so a formally empty shell has one too.", "r²SCAN puts Gd's filled 4f states about 3 eV too high, and its empty ones too low.", "Energies are from the Fermi level, and states are counted down to −12 eV, or −17 for Gd 5d. A shell may have gaps between its marks, so its centre is a mean and needn't be a level. Weight in a distant band can pull a mark far out, and the centre too.", "Densities of states are of both spins, and are converged to about 5%, except beside narrow peaks and in dips. Those at the Fermi level are averaged over about 0.1 eV, so beside a steep edge they take in its tail.", "The rest of the states lies in shells that aren't named, such as most elements' outer s, or in no orbital, as between the atoms. Most metals' empty p shells aren't projected on, so their neighbours' counts and shares take in part of that weight.", "The d shell of Gd is wide enough to take in part of the neighbours' states, so its weight in the filled states and at the Fermi level can be too high.", "These states are calculated without spin–orbit coupling, which would split Gd 4f.", "The remaining notes are on the crystal's structure and ground state.", "r²SCAN puts the magnetic metals Cr, Fe and Co too low in energy beside many of their compounds, so one that has been made can seem unstable, most of all where that element is among its competing phases.", "r²SCAN can give a metal moments that are too large, or that the real one lacks, and can choose the wrong order."], "structure": {"cell": {"a": 13.343, "b": 3.763, "c": 9.741, "beta": 107.79}, "sites": [["Gd", "4i", 0.1016, 0, 0.1767], ["Gd", "4i", 0.3588, 0, 0.132], ["Gd", "4i", 0.3682, 0, 0.5059], ["Co", "4i", 0.2366, 0, 0.7255], ["Ni", "4i", 0.0395, 0, 0.6353]], "relaxed_in": "r²SCAN", "starting_structure": "a measured one from the Crystallography Open Database"}, "values": {"filled_shells": {"Gd 5d": {"electrons_per_atom": 2.2, "centre_eV": -1.73, "lower_mark_eV": -3.4, "upper_mark_eV": -0.3}, "Gd 4f": {"electrons_per_atom": 7.0, "centre_eV": -5.3, "lower_mark_eV": -5.4, "upper_mark_eV": -5.1}, "Co 3d": {"electrons_per_atom": 7.8, "centre_eV": -2.08, "lower_mark_eV": -3.0, "upper_mark_eV": -0.9}, "Ni 3d": {"electrons_per_atom": 8.9, "centre_eV": -1.89, "lower_mark_eV": -2.8, "upper_mark_eV": -1.0}}, "states_at_the_fermi_level_per_eV_per_atom": 0.79, "mean_states_per_eV_per_atom_in_ranges_from_the_fermi_level": {"−1.5 to 0 eV": 1.24, "−0.3 to 0 eV": 0.75, "0 to 0.3 eV": 0.85, "0 to 1.5 eV": 1.1}, "shares_at_the_fermi_level_percent": {"Gd 5d": 58, "Co 3d": 12, "Ni 3d": 10, "Gd 4f": 2, "the rest": 18}, "states_at_the_fermi_level_per_eV_per_atom_of_its_element": {"Gd 5d": 0.77, "Gd 4f": 0.026, "Co 3d": 0.48, "Ni 3d": 0.38}}, "ground_state": {"method": "r²SCAN", "program": "our DFT code", "energy_above_hull_meV_per_atom": 19, "magnetic_order": "ferrimagnetic"}, "notes_on_the_results": {"notes": ["Within 1.5 eV of the Fermi level the density of states, per eV and atom and averaged over about 0.1 eV, is highest (2.24) at −1.45 eV. Within 1.5 eV of the Fermi level it is lowest (0.73) at −0.20 eV."]}, "run_times": {"this_property": ["Our DFT code, r²SCAN single point with density of states (10 atoms, 400 k-points, 2,268-point k-mesh for the density of states, spin-polarised): 4.4 min on 16 vCPUs (AMD EPYC)."]}}